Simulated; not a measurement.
{"formula": "AgAlCr4S8", "space_group": "F-43m", "property": "magnetocrystalline anisotropy and orbital moments", "method": {"name": "r²SCAN with spin–orbit coupling, in the projected form, by second variation, without the spins' canting", "program": "dft", "known_error": "On insulators with first-row d³ or high-spin d⁵ ions in our tests, it missed the measured anisotropy by up to 0.35 meV per magnetic atom. On eight of those in the DFT code, second variation missed by up to 0.13 meV, which was half of that crystal's measured value, and gave the wrong sign for one with a tiny anisotropy. r²SCAN has no unique form for spins that can tilt. On 60 random magnets with small cells, in the DFT code but with older PAW data and coarser k-meshes, the spin–orbit part in its multicollinear form, which we trust less, differed from the projected form's by a median of 21%, and had the other sign for 6."}, "notes": ["In the calculated order, spins are parallel out to 3.48 Å, and opposed in 2/3 of the Cr–Cr pairs at 3.65 Å. The real crystal's pattern can be another.", "The anisotropy is for 0 K, and includes the dipolar energy. We haven't tested the orbital moments against measurements.", "An element's sites are numbered as they come in the structure.", "The remaining notes are on the crystal's structure and ground state.", "r²SCAN can choose the wrong magnetic order, or give one to a crystal that really has none."], "caution": "Some of these results are doubtful; see the notes after them.", "structure": {"cell": {"a": 10.09}, "sites": [["Ag", "4a", 0, 0, 0], ["Al", "4c", 0.25, 0.25, 0.25], ["Cr", "16e", 0.628, 0.628, 0.628], ["S", "16e", 0.3816, 0.3816, 0.3816], ["S", "16e", 0.8607, 0.8607, 0.8607]], "relaxed_in": "r²SCAN", "starting_structure": "a calculated one from the Materials Project"}, "values": {"anisotropy_constant_MJ_per_m3": -0.048, "anisotropy_energy_meV_per_magnetic_atom": -0.019, "easy_plane_at_right_angles_to": "c", "direction_is_clear_of_the_known_error": false, "orbital_moments_μB": {"spins along c": {"Cr": -0.017}, "spins along a": {"Cr": -0.016}}}, "ground_state": {"method": "r²SCAN", "program": "dft", "energy_above_hull_meV_per_atom": 0, "magnetic_order": "antiferromagnetic"}, "notes_on_the_results": {"notes": ["Spin–orbit coupling is added to the collinear state by second variation. In r²SCAN the spin moments within atomic spheres are Cr ±2.74, S2 ±0.10 μB. Without spin–orbit coupling, and on a rough k-mesh, the gap is about 1.7 eV.", "The spins come out lying in the plane at right angles to c. Along c they cost 0.0191 meV per magnetic atom more, so K = −0.048 MJ/m³. K is less than semilocal functionals usually miss by in an insulator, so which direction is easier isn't settled. The order has less symmetry than the crystal, and this is for the domain whose spins are reversed by the shortest step along [011] and kept by that along [110].", "In meV per magnetic atom, the energy along a less that along c is made of +0.0087 from spin–orbit coupling in second variation and −0.0277 from the dipolar fields between the atoms (without a sample's shape). Half the change in each element's spin–orbit energy is Ag +0.0003, Al +0.0000, Cr +0.0090, S −0.0006. That splits what two elements cause together equally between them, and would add up to the first part if second order were exact.", "Orbital moments are means over a site's atoms, projected on orthogonalised (Löwdin) atomic orbitals, in second variation, and positive where parallel to the atom's spin.", "The dipolar part is summed over the spin density of the run without spin–orbit coupling. It leaves out each atom's field on itself, taking an atom to be all the points that lie nearest to it. With touching spheres as the atoms, it would be −0.0278 meV per magnetic atom, in place of −0.0277.", "In its projected form, r²SCAN sees the spin density only along the direction that is being tested, so a tilt of the spins away from that direction has no exchange field. Symmetry lets the spins cant when they lie along some of these directions. The projected form leaves out the energy of that canting, which can exceed the whole anisotropy, and reverse its sign. Second variation in the multicollinear form, which includes canting but can also give an ion a false anisotropy, above all one of spin ½, would make the whole energy along a less that along c −0.0207 meV per magnetic atom, in place of −0.0191.", "The finest k-mesh has 256 points, with a smearing of 0.05 eV. The directions are compared by their free energies at that smearing. The PAW data and the cutoff, of 528 eV, are the defaults of the DFT code.", "The remaining notes are on the crystal's structure and ground state.", "In its magnetic order, a distortion strains the crystal by up to 0.2%, which is averaged out in the structure that is given.", "Without a U, the gap in r²SCAN of a compound with moments on an open d shell can be several times too narrow."]}, "run_times": {"this_property": ["r²SCAN single point (28 atoms, 32 k-points, spin-polarised): 18 s on 8 vCPUs (Intel Xeon).", "NumPy and SciPy, dipolar sum over the spin density: 21 s on 8 vCPUs (Intel Xeon).", "r²SCAN single point with force-theorem magnetic anisotropy, continued from the converged state, 3 runs (28 atoms, 32 k-points, spin-polarised): from 56 s to 3.0 min (256-point k-mesh for the non-self-consistent bands) on 8 vCPUs (Intel Xeon), summing to 6.8 min.", "Together these used 59 vCPU-minutes."]}}